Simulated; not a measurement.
{"material": "amorphous SiO₂/largely crystalline HfO₂ with an oxide layer of 75% Be and 25% Ce", "family": "dipole layers between amorphous silica and largely crystalline hafnia", "design": {"dopant": "Be", "codopant": "Ce", "share": 25}, "added_cations_1e14_per_cm2": {"Be": 5.44, "Ce": 1.81}, "method": "Learned potentials made this structure. NEP89 quenched the two films, and PET-MAD relaxed them, and then, with every mass set to 25 u, melted the middle of the stack at 5000 K, held it at 3200 K for 4.5 ps, cooled it to 1400 K in 9 ps and then to 100 K, and relaxed it. r²SCAN at 500 eV (PAW, Γ point, dipole correction) then relaxed it for up to 12 steps, towards 0.12 eV/Å. Atoms tagged 0 stayed where the potentials put them, and those tagged 2 moved as one body. The undoped stacks' and crystalline oxides' values were calculated beforehand in the DFT code, with the same PAW files. A threshold shift is the vacuum step of a blank, which is the same stack with a layer of HfO₂, less this stack's.", "check_against_measurements": "This method missed its check: for six elements, differences between mean shifts were 0.32 V off, where 0.25 was allowed and predicting no change gives 0.44. That supports a large change's direction, and not its size. The other quantities are unchecked. No measured shift was compared for Be. No measured shift was compared for Ce.", "limits": "There is no silicon channel, gate metal or fixed charge, and the layer was put at the interface by hand. The potentials have no explicit long-range electrostatics. PET-MAD's energies favour large dipoles more than r²SCAN's do, so it probably exaggerates differences between layers. The slab's free faces can set its gap. The melt's height is fixed by an assumed volume for each oxide, which the added thickness mostly repeats.", "note": "This is one small glass. Its step scatters from glass to glass by 0.6 to 1.2 V, depending on the layer, so only the mean of many is a prediction. A state's shares are as the DFT code divides it among the atoms, and another division would give other shares.", "zero_of_the_shifts": "The blank only adds HfO₂ to HfO₂, which should shift nothing, yet its vacuum step lies 0.26 ± 0.05 V from that of the stack with no layer, for an unknown cause. So the zero of these shifts is unsure by about that much, and those from the blank were mostly more negative than the measured ones. This layer's mean shift is negative from the blank and positive from the stack with no layer, so the calculation doesn't show which way it moves a threshold.", "threshold_shift_of_all_cells_V": {"mean": -0.1, "standard_error": 0.067, "cells": 124, "mean_from_the_stack_with_no_layer": 0.153}, "r2SCAN": {"vacuum_step_hafnia_less_silica_eV": 0.047, "slab_gap_eV": 0.455, "highest_filled_state_shares": {"O": 0.94, "Si": 0.0, "Hf": 0.05, "Ce": 0.0, "Be": 0.01}, "lowest_empty_state_shares": {"O": 0.03, "Si": 0.0, "Hf": 0.0, "Ce": 0.97, "Be": 0.0}, "threshold_shift_V": -1.674, "largest_force_left_eV_per_angstrom": 0.098, "dopants": {"Be": {"effective_coordination_number": 3.11, "oxygen_bond_angstrom": 1.566, "share_of_its_oxygens_on_Si": 0.17, "share_of_its_oxygens_on_Hf": 0.89}, "Ce": {"effective_coordination_number": 3.27, "oxygen_bond_angstrom": 2.125, "share_of_its_oxygens_on_Si": 0.56, "share_of_its_oxygens_on_Hf": 0.56}}, "Si_O_Si_bridges": 42, "oxygens_on_one_Si": 12, "O_O_bonds": 0}, "structure_from_the_learned_potentials": {"cell_angstrom": [10.5, 10.5, 28.0], "elements": "O O O Si O Si Si Si O O O O O O Si O Si Si O O O O O O Si O Si O O Si Si Si O Si O O O Si Si O O O O O O O O Si O O O Si O Si O O O O O O Si O Si O Si O Si O Si O Si O O O O O O O Hf O O O O O O Hf Hf Hf O Hf O Hf O O Hf O O O O O O O O O O Hf O O Hf O O O O Hf O Hf Hf O O O O Hf O Hf O O Hf O O O Hf Hf O O Hf Hf Hf Hf O Hf Hf O O Hf O Ce O O O Be O Be Be Be Ce O O Be O O O Be", "tags": "101000111111111001111000110001010101111100111011101011100000001001110000112112112122122211111222121211211222112211112222212112211111212222212221111111111111111111", "positions_angstrom": [[3.373, 8.669, 11.332], [4.009, 0.845, 5.805], [5.227, 0.362, 14.969], [4.506, 9.771, 5.92], [3.148, 3.468, 6.272], [2.521, 4.906, 6.869], [4.267, 6.374, 9.022], [9.325, 2.942, 9.248], [5.173, 9.926, 12.55], [8.993, 5.9, 10.89], [0.94, 4.033, 11.607], [9.953, 7.942, 15.085], [3.013, 7.357, 9.242], [7.834, 9.021, 16.69], [4.781, 9.506, 14.233], [4.399, 2.02, 8.165], [7.486, 9.611, 6.112], [4.145, 2.044, 9.832], [3.269, 9.026, 14.32], [3.712, 0.554, 10.382], [5.874, 8.365, 14.768], [7.993, 0.663, 5.97], [10.472, 0.589, 6.355], [8.596, 8.468, 5.697], [4.467, 9.813, 11.052], [6.932, 7.455, 11.353], [9.773, 7.464, 6.253], [3.448, 8.718, 5.209], [9.188, 4.302, 8.382], [1.979, 4.988, 12.436], [3.411, 1.947, 6.868], [8.572, 7.443, 11.194], [0.634, 7.739, 5.364], [0.164, 0.894, 12.864], [2.069, 1.305, 7.526], [8.245, 7.945, 18.882], [3.31, 4.1, 12.383], [9.515, 8.861, 13.836], [1.377, 2.678, 10.803], [8.496, 3.221, 10.611], [2.666, 6.396, 6.161], [0.243, 10.16, 8.75], [8.889, 8.483, 9.986], [2.782, 2.884, 10.056], [1.274, 1.358, 11.753], [9.349, 5.873, 6.18], [5.738, 9.653, 9.986], [2.312, 7.647, 10.672], [0.857, 8.175, 10.283], [8.902, 1.745, 8.248], [5.29, 2.542, 10.879], [9.834, 4.478, 6.894], [6.797, 4.813, 11.628], [8.455, 4.526, 11.605], [0.328, 2.561, 9.597], [1.863, 9.152, 7.049], [10.144, 7.732, 7.83], [6.03, 9.548, 5.339], [9.42, 3.087, 6.089], [0.948, 4.583, 7.043], [9.185, 1.55, 6.648], [3.348, 5.159, 8.226], [5.926, 6.23, 11.548], [7.209, 9.273, 7.674], [2.166, 7.961, 5.935], [0.263, 9.846, 13.408], [10.288, 8.654, 9.168], [5.17, 6.095, 12.949], [1.078, 0.036, 7.41], [4.611, 9.432, 7.518], [5.838, 8.989, 8.472], [5.655, 7.423, 8.861], [0.244, 1.902, 14.094], [0.701, 4.458, 19.118], [1.67, 4.342, 22.739], [8.223, 0.586, 18.732], [5.692, 7.764, 19.133], [4.108, 0.833, 22.789], [6.93, 9.564, 18.57], [9.203, 0.919, 12.114], [1.705, 2.595, 20.782], [5.788, 4.313, 19.167], [1.668, 0.842, 22.735], [6.921, 7.836, 22.74], [5.009, 9.697, 17.692], [5.546, 4.336, 21.266], [0.298, 4.338, 21.263], [8.214, 6.085, 22.363], [3.289, 4.64, 18.376], [7.257, 2.547, 18.58], [6.494, 2.643, 16.795], [1.938, 6.172, 18.688], [2.979, 0.631, 18.843], [4.111, 4.335, 22.79], [5.546, 0.834, 21.266], [9.359, 0.838, 22.791], [0.841, 9.133, 16.921], [1.707, 9.586, 20.781], [3.571, 6.623, 15.645], [9.362, 4.337, 22.789], [0.42, 0.759, 19.058], [0.471, 7.833, 19.134], [9.677, 2.59, 20.973], [8.11, 9.683, 14.092], [8.273, 4.384, 18.893], [8.212, 9.584, 22.365], [9.682, 9.59, 20.976], [4.429, 2.584, 20.976], [4.915, 2.288, 15.582], [1.232, 3.067, 16.99], [6.956, 6.087, 20.78], [9.68, 6.087, 20.97], [7.538, 5.76, 14.748], [2.398, 2.661, 18.528], [4.011, 2.136, 17.395], [5.702, 6.116, 15.127], [8.211, 2.587, 22.366], [4.431, 9.584, 20.973], [6.957, 9.581, 20.782], [6.921, 4.339, 22.736], [1.67, 7.835, 22.733], [5.179, 3.842, 12.687], [1.707, 6.083, 20.777], [1.218, 3.338, 14.984], [9.213, 2.48, 17.72], [4.431, 6.084, 20.973], [0.295, 0.84, 21.266], [3.04, 2.595, 14.858], [6.209, 2.294, 13.505], [5.722, 5.806, 17.179], [1.674, 9.603, 18.66], [9.861, 4.359, 17.513], [9.362, 7.835, 22.786], [5.768, 0.97, 19.163], [0.298, 7.836, 21.261], [5.549, 7.834, 21.266], [2.962, 6.084, 22.362], [2.961, 2.586, 22.364], [4.111, 7.834, 22.79], [9.607, 7.912, 17.294], [2.962, 9.583, 22.364], [6.954, 2.585, 20.783], [6.918, 0.835, 22.736], [7.205, 6.099, 18.651], [1.518, 5.182, 13.969], [7.185, 0.852, 12.479], [0.853, 6.28, 17.02], [2.132, 6.432, 11.705], [3.039, 7.935, 18.438], [7.238, 9.072, 15.278], [9.839, 4.27, 15.497], [9.592, 1.185, 18.407], [8.753, 4.818, 14.504], [4.512, 8.384, 18.315], [1.928, 7.545, 15.283], [8.925, 4.235, 13.062], [9.264, 7.896, 12.55], [4.829, 4.831, 18.098], [4.827, 5.763, 10.419], [8.741, 6.119, 17.232], [5.135, 4.205, 14.711], [4.478, 0.672, 18.235]]}, "structure_after_r2SCAN": {"cell_angstrom": [10.5, 10.5, 28.0], "elements": "O O O Si O Si Si Si O O O O O O Si O Si Si O O O O O O Si O Si O O Si Si Si O Si O O O Si Si O O O O O O O O Si O O O Si O Si O O O O O O Si O Si O Si O Si O Si O Si O O O O O O O Hf O O O O O O Hf Hf Hf O Hf O Hf O O Hf O O O O O O O O O O Hf O O Hf O O O O Hf O Hf Hf O O O O Hf O Hf O O Hf O O O Hf Hf O O Hf Hf Hf Hf O Hf Hf O O Hf O Ce O O O Be O Be Be Be Ce O O Be O O O Be", "tags": "101000111111111001111000110001010101111100111011101011100000001001110000112112112122122211111222121211211222112211112222212112211111212222212221111111111111111111", "positions_angstrom": [[3.399, 8.725, 11.295], [4.009, 0.845, 5.805], [5.612, 0.453, 14.757], [4.506, 9.771, 5.92], [3.148, 3.468, 6.272], [2.521, 4.906, 6.869], [4.262, 6.38, 9.013], [9.301, 2.943, 9.246], [5.247, 9.968, 12.485], [8.96, 5.905, 10.827], [0.904, 4.145, 11.495], [10.045, 7.991, 14.989], [3.013, 7.372, 9.222], [7.936, 9.121, 16.574], [4.916, 9.601, 14.17], [4.399, 2.02, 8.165], [7.486, 9.611, 6.112], [4.124, 2.093, 9.82], [3.382, 9.303, 14.372], [3.714, 0.608, 10.387], [5.968, 8.421, 14.67], [7.993, 0.663, 5.97], [10.472, 0.589, 6.355], [8.596, 8.468, 5.697], [4.494, 9.869, 11.018], [6.926, 7.501, 11.325], [9.773, 7.464, 6.253], [3.448, 8.718, 5.209], [9.188, 4.302, 8.382], [1.941, 5.069, 12.368], [3.411, 1.947, 6.868], [8.558, 7.444, 11.145], [0.634, 7.739, 5.364], [0.21, 0.93, 12.837], [2.069, 1.305, 7.526], [8.367, 8.059, 18.762], [3.257, 4.177, 12.239], [9.6, 8.867, 13.731], [1.365, 2.757, 10.761], [8.432, 3.234, 10.57], [2.666, 6.396, 6.161], [0.243, 10.16, 8.75], [8.875, 8.498, 9.953], [2.748, 2.922, 9.968], [1.299, 1.462, 11.745], [9.349, 5.873, 6.18], [5.734, 9.683, 9.946], [2.324, 7.711, 10.647], [0.861, 8.207, 10.261], [8.902, 1.745, 8.248], [5.242, 2.627, 10.865], [9.834, 4.478, 6.894], [6.778, 4.861, 11.617], [8.421, 4.538, 11.559], [0.298, 2.553, 9.589], [1.863, 9.152, 7.049], [10.144, 7.732, 7.83], [6.03, 9.548, 5.339], [9.42, 3.087, 6.089], [0.948, 4.583, 7.043], [9.185, 1.55, 6.648], [3.348, 5.159, 8.226], [5.922, 6.278, 11.514], [7.209, 9.273, 7.674], [2.166, 7.961, 5.935], [0.33, 9.845, 13.253], [10.281, 8.663, 9.159], [5.13, 6.168, 12.892], [1.078, 0.036, 7.41], [4.611, 9.432, 7.518], [5.838, 8.989, 8.472], [5.655, 7.423, 8.861], [0.303, 1.847, 14.13], [0.848, 4.56, 18.956], [1.795, 4.464, 22.577], [8.352, 0.69, 18.573], [5.804, 7.899, 18.961], [4.234, 0.955, 22.627], [7.04, 9.687, 18.43], [9.213, 1.002, 12.147], [1.83, 2.718, 20.62], [5.916, 4.414, 19.006], [1.794, 0.964, 22.573], [7.046, 7.959, 22.578], [5.114, 9.822, 17.496], [5.671, 4.458, 21.104], [0.423, 4.461, 21.102], [8.34, 6.208, 22.202], [3.414, 4.753, 18.236], [7.386, 2.657, 18.436], [6.613, 2.746, 16.641], [2.072, 6.286, 18.548], [3.115, 0.747, 18.718], [4.236, 4.457, 22.628], [5.671, 0.957, 21.105], [9.484, 0.96, 22.629], [0.982, 9.246, 16.751], [1.832, 9.709, 20.619], [3.67, 6.75, 15.494], [9.487, 4.459, 22.627], [0.552, 0.891, 18.874], [0.605, 7.964, 18.971], [9.803, 2.712, 20.812], [8.209, 9.719, 14.012], [8.4, 4.496, 18.742], [8.338, 9.707, 22.203], [9.808, 9.712, 20.814], [4.555, 2.707, 20.814], [5.025, 2.383, 15.476], [1.382, 3.171, 16.859], [7.081, 6.21, 20.618], [9.806, 6.21, 20.808], [7.59, 5.797, 14.619], [2.507, 2.781, 18.437], [4.103, 2.238, 17.239], [5.764, 6.196, 15.036], [8.337, 2.709, 22.204], [4.556, 9.706, 20.811], [7.082, 9.704, 20.62], [7.046, 4.461, 22.574], [1.796, 7.958, 22.571], [5.099, 3.922, 12.618], [1.832, 6.206, 20.615], [1.327, 3.342, 14.888], [9.332, 2.588, 17.557], [4.556, 6.207, 20.811], [0.42, 0.963, 21.104], [3.163, 2.591, 14.619], [6.311, 2.5, 13.439], [5.816, 5.931, 17.06], [1.805, 9.733, 18.512], [9.978, 4.47, 17.373], [9.488, 7.957, 22.624], [5.884, 1.086, 18.991], [0.423, 7.958, 21.099], [5.674, 7.956, 21.104], [3.087, 6.206, 22.2], [3.086, 2.709, 22.203], [4.236, 7.956, 22.628], [9.721, 8.008, 17.195], [3.088, 9.706, 22.202], [7.08, 2.708, 20.621], [7.043, 0.958, 22.574], [7.328, 6.213, 18.516], [1.551, 5.199, 13.914], [7.238, 0.906, 12.717], [0.97, 6.402, 16.89], [2.12, 6.54, 11.717], [3.16, 8.053, 18.247], [7.306, 9.144, 15.204], [9.934, 4.33, 15.366], [9.712, 1.294, 18.237], [8.81, 4.852, 14.409], [4.632, 8.502, 18.124], [2.016, 7.711, 15.219], [8.942, 4.213, 12.99], [9.286, 7.885, 12.486], [4.943, 4.944, 17.971], [4.824, 5.772, 10.402], [8.854, 6.234, 17.093], [5.13, 4.3, 14.65], [4.591, 0.785, 18.083]]}, "run_times": ["melt and quench of 2 cells with the learned potential PET-MAD, 64 runs (162 atoms): 1,854 to 4,591 s each on 4 vCPUs (AMD EPYC, Intel Xeon).", "r²SCAN relaxation, 128 runs (162 atoms): 320 to 6,192 s each on 16 vCPUs (AMD EPYC, Intel Xeon).", "HSE06 single point, 4 runs (162 atoms): 455 to 1,738 s each on 16 vCPUs (AMD EPYC, Intel Xeon)."]}